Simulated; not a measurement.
{"formula": "In3NpF7", "space_group": "Cm", "property": "Mössbauer parameters", "of": {"nucleus": "237Np"}, "method": {"name": "r²SCAN", "program": "dft", "known_error": "In our tests its isomer shifts missed 6 measured ones by 6 mm/s on average, of a range of 92."}, "notes": ["The parameters are for atoms at rest. They are calculated with harder PAW data than usual. Velocities are for the γ ray of 59.54 keV. They are calculated without the U, on the structure and in the magnetic order that r²SCAN+U gave. The coupling is eQVzz, for the ground level's tabulated quadrupole moment Q of +3886 mb (Stone, IAEA, INDC(NDS)-0833, 2021).", "The isomer shift is against NpAl₂, from the density at the nucleus by a straight line that is fitted to the measured shifts of 6 sites. So few sites, of which only one is in a metal, make the known error itself unsure. The one of Np(VI) was missed by 16 mm/s when it was left out of the fit. We haven't compared this nucleus's calculated couplings with measured ones.", "Spin–orbit coupling is left out, which can move the gradients at and beside In and Np. In our tests it moved some heavy elements' by next to nothing, and Bi's in Bi₂Se₃ by over half.", "The gradients are those of the magnetic state, whose order, uneven filling of the orbitals or slight distortion can give a site a gradient or an asymmetry that the structure's symmetry forbids.", "The remaining notes are on the crystal's structure and ground state.", "The ground state's moments on neptunium are the spins alone, without the orbital moments that spin–orbit coupling brings. The real moments on neptunium, and their order, may be quite different, or they may vanish.", "r²SCAN+U can choose the wrong magnetic order, or give one to a crystal that really has none."], "caution": "The crystal's structure or ground state is in some doubt; see the notes after the results.", "structure": {"cell": {"a": 8.746, "b": 8.039, "c": 7.55, "beta": 118.21}, "sites": [["In", "2a", 0, 0, 0], ["In", "4b", 0.0859, 0.2469, 0.6194], ["Np", "2a", 0.564, 0, 0.1727], ["F", "2a", -0.2133, 0, 0.1176], ["F", "2a", 0.4243, 0, 0.3447], ["F", "2a", 0.7266, 0, 0.7185], ["F", "4b", 0.1856, 0.2901, 0.3762], ["F", "4b", 0.4073, 0.1833, 0.9448]], "relaxed_in": "r²SCAN+U (U = 1 eV on Np)", "starting_structure": "a calculated one from the Alexandria database"}, "values": {"sites": {"Np": {"isomer_shift_mm_per_s": -6, "quadrupole_coupling_mm_per_s": null}}}, "ground_state": {"method": "r²SCAN+U", "program": "dft", "energy_above_hull_meV_per_atom": 160, "magnetic_order": "ferromagnetic", "kind_of_order_is_decided_in_this_method": false}, "notes_on_the_results": {"notes": ["At Np the calculation gives a quadrupole coupling eQVzz of +25.78 mm/s, from Vzz = +13.2 at 59° to its shortest bond (to F) and η = 0.31, with Vzz in 10²¹ V/m².", "No quadrupole coupling is given as a value, since the f shell may be partly filled, and this calculation can't be relied on for which of its orbitals are filled.", "No hyperfine field is given, since at Np it usually comes mostly from the 5f electrons' orbital moment, which needs spin–orbit coupling.", "The remaining notes are on the crystal's structure and ground state.", "The crystal's relaxation moved far from the starting structure.", "The magnetic order is undecided, since the lowest states are too close to rank with confidence.", "The gap depends on the order: in r²SCAN+U and on the same k-points, another state, with opposed spins and no net moment, has a gap that is 0.07 eV wider.", "The electrons with a U may settle in several states, and this is the lowest that a search found in this cell."]}, "run_times": {"this_property": ["r²SCAN single point (11 atoms, 45 k-points, spin-polarised): 61 s on 4 vCPUs (Intel Xeon).", "r²SCAN single point (11 atoms, 175 k-points, spin-polarised): 55 s on 16 vCPUs (Intel Xeon).", "r²SCAN single point with electric field gradients (11 atoms, 175 k-points, spin-polarised, 800 eV cutoff): 2.3 min on 16 vCPUs (Intel Xeon).", "Together these used 56 vCPU-minutes."]}}